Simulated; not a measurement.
{"formula": "Rb3La2CeO6", "space_group": "C2/m", "property": "magnetic ordering temperature, exchange couplings and magnons", "method": {"name": "r²SCAN+U (U = 1 eV on Ce) fit to collinear orders' energies, with a classical Monte Carlo", "program": "The DFT code and UppASD 6.0.2", "known_error": "Our tests had too few crystals with such spins to give its error."}, "notes": ["These values belong to the calculated collinear order, which may well not be the real one, and another order would have others.", "The couplings are from the energies of collinear orders, with the relaxed crystal held. 10 runs were made, in cells of up to 24 atoms. The k-meshes have 18 to 24 points.", "The Curie–Weiss temperature is much rougher than an ordering temperature, and can have the wrong sign where couplings compete.", "With the same couplings, quantum spins S would have mean-field and Curie–Weiss temperatures (S + 1)/S times as large as these classical ones.", "With a U the couplings and magnons may still be too strong. Classical spins order too low, which can hide that in the temperature.", "The remaining notes are on the crystal's structure and ground state.", "In our tests on UO₂, CeO₂ and CeF₃, the gap in r²SCAN+U was about 1 to 3 eV too narrow (against the measured gaps in Chen and Kaltsoyannis, J. Phys. Chem. C 126, 11426, 2022; Lukens et al., Chemical Science, 2023; and Itoh et al., Journal of Luminescence, 2009).", "r²SCAN+U can choose the wrong magnetic order, or give one to a crystal that really has none."], "caution": "Some of these results are doubtful; see the notes after them.", "structure": {"cell": {"a": 6.442, "b": 11.158, "c": 6.877, "beta": 108.19}, "sites": [["Rb", "2a", 0, 0, 0], ["Rb", "4g", 0, 0.3341, 0], ["La", "4h", 0, 0.1667, 0.5], ["Ce", "2d", 0, 0.5, 0.5], ["O", "4i", 0.2307, 0, 0.682], ["O", "8j", 0.2256, 0.3351, 0.6821]], "relaxed_in": "r²SCAN+U (U = 1 eV on Ce)", "starting_structure": "a calculated one from the Alexandria database"}, "values": {"curie_temperature_K": null}, "ground_state": {"method": "r²SCAN+U", "program": "dft", "energy_above_hull_meV_per_atom": 0, "magnetic_order": "ferromagnetic", "kind_of_order_is_decided_in_this_method": false}, "notes_on_the_results": {"notes": ["Because of the f moments of Ce, none of the figures below is given as a value.", "They are fitted to E = −Σ J e·e over pairs of unit vectors, so a positive J favours parallel spins. There are 5 couplings, out to 8.7 Å, which take in those of longer bonds. They have as many terms as there are energies, so nothing tests the fit. The spins are Ce 1.0 μB, by the orders' net moments. Spin–orbit coupling is left out, and the functional describes the f moments of Ce badly, so what follows may be far from the truth.", "The chief couplings in meV, each with the first atom's number of such neighbours: Ce–Ce +0.04 (6 at 6.44 Å), 0.00 (2 at 6.88 Å), 0.00 (2 at 7.82 Å), 0.00 (4 at 8.66 Å).", "All of one atom's couplings add up to: Ce +0.22 meV.", "Cooled in UppASD, the model ends in another collinear order, 0.01 meV per spin below this order. That gain is 10.1% of the cooled state's energy. In that state the Ce–Ce pairs at 6.88 Å that are parallel in this order have a mean cosine of −1.00, and the Ce–Ce pairs at 7.82 Å that are parallel in this order have a mean cosine of −1.00.", "In a classical Monte Carlo (UppASD) the cooled state orders at 0.61 K, against 0.93 K in mean field. That state isn't the collinear order that was calculated. The Curie–Weiss temperature is +0.84 K for these classical spins.", "The remaining notes are on the crystal's structure and ground state.", "The magnetic order is undecided, since the lowest states are too close to rank with confidence."]}, "run_times": {"this_property": ["r²SCAN+U single point, 8 runs (24 atoms, spin-polarised): from 18 s to 52 s (both of those: 24 k-points) on 16 vCPUs (Intel Xeon), summing to 4.5 min.", "r²SCAN+U single point, 2 runs (24 atoms, 18 k-points, spin-polarised): 51 s to 2.1 min each on 4 vCPUs (Intel Xeon).", "UppASD, classical Heisenberg Monte Carlo temperature scan with the model's ground state (1 spin and 7 couplings per cell, supercells of some thousands of spins): 33 s on 16 vCPUs (AMD EPYC).", "Together these used 92 vCPU-minutes."]}}